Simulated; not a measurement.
{"material": "amorphous SiO₂/largely crystalline HfO₂ with an oxide layer of 50% Al and 50% Sc", "family": "dipole layers between amorphous silica and largely crystalline hafnia", "design": {"dopant": "Sc", "codopant": "Al", "share": 50}, "added_cations_1e14_per_cm2": {"Al": 3.63, "Sc": 3.63}, "method": "Learned potentials made this structure. NEP89 quenched the two films, and PET-MAD relaxed them, and then, with every mass set to 25 u, melted the middle of the stack at 5000 K, held it at 3200 K for 4.5 ps, cooled it to 1400 K in 9 ps and then to 100 K, and relaxed it. r²SCAN at 500 eV (PAW, Γ point, dipole correction) then relaxed it for up to 12 steps, towards 0.12 eV/Å. Atoms tagged 0 stayed where the potentials put them, and those tagged 2 moved as one body. The undoped stacks' and crystalline oxides' values were calculated beforehand in the DFT code, with the same PAW files. A threshold shift is the vacuum step of a blank, which is the same stack with a layer of HfO₂, less this stack's.", "check_against_measurements": "This method missed its check: for six elements, differences between mean shifts were 0.32 V off, where 0.25 was allowed and predicting no change gives 0.44. That supports a large change's direction, and not its size. The other quantities are unchecked. Measured with Al alone, in other stacks: +40 mV for each 10¹⁴/cm² (Suarez-Segovia et al., IEEE Electron Device Letters), and +0.12 V for 0.56 nm of its oxide (Zheng et al., IEEE Transactions on Electron Devices, 2022). Measured with Sc alone, in other stacks: −0.05 V for a whole film of its oxide, with fixed charge taken out (Adachi et al., ECS Transactions 11(4), 157, 2007).", "limits": "There is no silicon channel, gate metal or fixed charge, and the layer was put at the interface by hand. The potentials have no explicit long-range electrostatics. PET-MAD's energies favour large dipoles more than r²SCAN's do, so it probably exaggerates differences between layers. The slab's free faces can set its gap. The melt's height is fixed by an assumed volume for each oxide, which the added thickness mostly repeats.", "note": "This is one small glass. Its step scatters from glass to glass by 0.6 to 1.2 V, depending on the layer, so only the mean of many is a prediction. A state's shares are as the DFT code divides it among the atoms, and another division would give other shares.", "zero_of_the_shifts": "The blank only adds HfO₂ to HfO₂, which should shift nothing, yet its vacuum step lies 0.26 ± 0.05 V from that of the stack with no layer, for an unknown cause. So the zero of these shifts is unsure by about that much, and those from the blank were mostly more negative than the measured ones. This layer's mean shift is negative from the blank and positive from the stack with no layer, so the calculation doesn't show which way it moves a threshold.", "threshold_shift_of_all_cells_V": {"mean": -0.108, "standard_error": 0.071, "cells": 127, "mean_from_the_stack_with_no_layer": 0.156}, "r2SCAN": {"vacuum_step_hafnia_less_silica_eV": -1.323, "slab_gap_eV": 3.961, "highest_filled_state_shares": {"O": 0.96, "Si": 0.0, "Hf": 0.04, "Sc": 0.0, "Al": 0.0}, "lowest_empty_state_shares": {"O": 0.22, "Si": 0.0, "Hf": 0.07, "Sc": 0.69, "Al": 0.01}, "threshold_shift_V": 0.407, "largest_force_left_eV_per_angstrom": 0.119, "dopants": {"Al": {"effective_coordination_number": 3.9, "oxygen_bond_angstrom": 1.781, "share_of_its_oxygens_on_Si": 0.25, "share_of_its_oxygens_on_Hf": 0.88}, "Sc": {"effective_coordination_number": 4.31, "oxygen_bond_angstrom": 2.052, "share_of_its_oxygens_on_Si": 0.29, "share_of_its_oxygens_on_Hf": 0.82}}, "Si_O_Si_bridges": 41, "oxygens_on_one_Si": 14, "O_O_bonds": 0}, "structure_from_the_learned_potentials": {"cell_angstrom": [10.5, 10.5, 29.0], "elements": "O O O O O O O O O O Si O O Si O Si O Si Si Si O O Si O Si Si O O O O O O O O O Si Si Si Si O O O O Si Si Si Si O O O O O O Si O Si Si Si O Si Si O O O Si O O O O O O O O O Hf O O Hf O O O O Hf Hf O Hf Hf O O O O O O O Hf Hf Hf O O O Hf O O O O Hf O O O O O Hf Hf O O O O Hf O O O Hf Hf O O Hf Hf O O O Hf O Hf O O Hf Hf O Hf O Hf O O O O O O Sc Sc O O O O O O Sc Al Al Sc O Al Al O O", "tags": "11111101011001100110110011000111111010000000110010101101010001010100000021221212222211112112111112211221111222121222221121212211222221111121221111111111111111111111", "positions_angstrom": [[1.273, 6.038, 10.342], [3.061, 7.504, 11.864], [9.261, 10.021, 10.873], [1.266, 0.395, 10.132], [0.351, 3.528, 13.238], [4.217, 3.656, 14.805], [4.453, 9.65, 6.924], [8.462, 3.044, 12.885], [8.537, 1.467, 6.475], [9.621, 7.222, 11.059], [2.601, 6.033, 11.3], [7.376, 3.233, 5.162], [0.946, 4.693, 7.164], [5.757, 0.254, 12.322], [5.718, 0.113, 10.713], [6.876, 3.673, 9.086], [5.668, 2.308, 6.687], [6.617, 5.702, 11.528], [1.325, 2.007, 10.408], [7.638, 4.477, 6.203], [7.145, 4.732, 10.302], [6.999, 2.116, 9.566], [7.037, 1.801, 5.948], [3.736, 7.984, 8.983], [7.768, 5.058, 19.039], [10.328, 10.259, 9.69], [4.227, 7.091, 6.576], [0.634, 2.072, 6.756], [2.06, 8.692, 7.057], [2.924, 5.214, 20.004], [5.738, 4.743, 12.521], [3.736, 5.658, 10.195], [7.755, 6.284, 12.532], [7.329, 0.024, 12.689], [9.655, 4.724, 11.082], [10.15, 5.696, 7.188], [9.194, 7.054, 12.64], [1.544, 3.213, 7.493], [5.978, 0.838, 9.334], [6.539, 0.26, 5.57], [0.088, 8.867, 8.89], [5.784, 6.479, 8.553], [7.687, 3.846, 7.701], [4.573, 2.698, 7.813], [3.427, 8.634, 12.968], [4.714, 6.842, 9.693], [0.469, 8.68, 7.308], [9.09, 5.178, 6.063], [5.762, 6.985, 10.966], [5.279, 3.87, 8.728], [2.15, 9.601, 12.992], [10.352, 9.984, 6.532], [2.405, 2.31, 11.561], [8.822, 10.036, 12.419], [9.738, 0.863, 8.662], [9.774, 3.434, 11.977], [5.798, 6.813, 6.946], [10.166, 5.969, 10.197], [4.536, 1.378, 8.769], [9.944, 0.983, 7.062], [3.575, 8.362, 7.394], [3.95, 7.877, 14.378], [6.461, 5.6, 6.116], [2.571, 5.043, 12.569], [6.073, 9.755, 6.787], [4.73, 9.582, 12.738], [9.519, 5.755, 8.681], [6.605, 8.215, 6.635], [3.15, 3.108, 7.153], [6.627, 10.364, 8.203], [1.504, 2.949, 9.081], [10.481, 7.232, 6.791], [4.591, 1.302, 22.02], [7.613, 0.72, 18.309], [1.089, 8.023, 23.41], [1.086, 9.277, 21.827], [7.921, 6.272, 17.857], [6.337, 5.438, 22.309], [1.217, 1.62, 14.596], [1.091, 6.551, 22.022], [6.337, 4.064, 23.78], [8.085, 9.279, 21.827], [9.838, 5.44, 22.31], [4.59, 2.771, 23.411], [7.656, 3.812, 18.013], [1.005, 9.39, 19.684], [6.078, 3.375, 13.858], [2.68, 2.474, 16.984], [8.088, 6.554, 22.02], [10.316, 2.284, 10.998], [7.588, 2.53, 15.229], [1.092, 4.026, 21.83], [0.792, 5.286, 17.609], [9.877, 0.023, 20.243], [7.291, 0.761, 16.304], [10.066, 6.581, 18.419], [2.644, 6.032, 18.09], [2.84, 1.624, 23.837], [2.838, 4.065, 23.788], [9.866, 0.522, 13.227], [8.04, 9.778, 19.675], [9.834, 1.625, 23.837], [2.84, 6.875, 23.838], [7.823, 9.091, 16.688], [9.008, 8.598, 13.132], [9.616, 2.399, 14.535], [1.274, 7.452, 19.085], [6.338, 9.315, 23.785], [8.089, 1.307, 22.011], [4.588, 6.554, 22.018], [6.672, 8.275, 19.154], [9.836, 0.189, 22.311], [1.805, 0.865, 16.419], [6.337, 6.873, 23.837], [9.838, 6.875, 23.836], [4.594, 9.278, 21.825], [4.586, 4.026, 21.829], [2.838, 0.189, 22.31], [4.381, 2.427, 19.463], [4.891, 9.949, 17.868], [1.087, 1.302, 22.027], [4.603, 4.271, 19.703], [4.59, 8.023, 23.409], [5.609, 2.047, 16.831], [2.839, 9.316, 23.779], [8.088, 2.773, 23.406], [4.722, 9.219, 15.858], [6.167, 0.011, 20.256], [8.088, 4.031, 21.824], [6.343, 1.622, 23.834], [8.088, 8.024, 23.411], [9.837, 4.067, 23.781], [6.341, 0.186, 22.309], [2.878, 10.022, 20.044], [6.475, 4.845, 15.37], [9.858, 9.31, 16.672], [4.663, 8.952, 19.648], [3.261, 10.455, 15.65], [1.088, 2.775, 23.414], [5.572, 7.389, 16.45], [2.839, 5.437, 22.314], [9.833, 9.316, 23.782], [9.19, 5.366, 19.798], [9.493, 8.584, 18.722], [10.204, 6.37, 13.695], [3.902, 7.464, 18.703], [10.108, 7.3, 16.456], [0.456, 5.802, 15.435], [5.596, 1.208, 18.678], [6.44, 5.189, 19.99], [0.84, 10.284, 17.859], [9.527, 4.143, 15.666], [4.299, 4.667, 17.637], [6.095, 10.29, 15.107], [2.655, 6.072, 16.001], [2.429, 3.233, 13.23], [4.222, 3.152, 16.587], [0.945, 10.443, 13.826], [4.561, 6.0, 15.333], [5.418, 1.721, 12.94], [6.962, 7.726, 17.486], [7.806, 4.104, 16.264], [0.742, 9.61, 15.329], [9.322, 0.806, 15.97]]}, "structure_after_r2SCAN": {"cell_angstrom": [10.5, 10.5, 29.0], "elements": "O O O O O O O O O O Si O O Si O Si O Si Si Si O O Si O Si Si O O O O O O O O O Si Si Si Si O O O O Si Si Si Si O O O O O O Si O Si Si Si O Si Si O O O Si O O O O O O O O O Hf O O Hf O O O O Hf Hf O Hf Hf O O O O O O O Hf Hf Hf O O O Hf O O O O Hf O O O O O Hf Hf O O O O Hf O O O Hf Hf O O Hf Hf O O O Hf O Hf O O Hf Hf O Hf O Hf O O O O O O Sc Sc O O O O O O Sc Al Al Sc O Al Al O O", "tags": "11111101011001100110110011000111111010000000110010101101010001010100000021221212222211112112111112211221111222121222221121212211222221111121221111111111111111111111", "positions_angstrom": [[1.209, 5.927, 10.297], [2.917, 7.459, 11.705], [9.099, 9.982, 10.791], [1.174, 0.38, 10.193], [0.184, 3.488, 13.28], [3.936, 3.496, 14.684], [4.453, 9.65, 6.924], [8.315, 2.958, 12.799], [8.537, 1.467, 6.475], [9.553, 7.205, 11.014], [2.541, 5.945, 11.229], [7.376, 3.233, 5.162], [0.946, 4.693, 7.164], [5.596, 0.144, 12.273], [5.686, 0.042, 10.666], [6.876, 3.673, 9.086], [5.668, 2.308, 6.687], [6.52, 5.654, 11.511], [1.255, 2.003, 10.398], [7.638, 4.477, 6.203], [7.125, 4.734, 10.292], [6.992, 2.116, 9.582], [7.037, 1.801, 5.948], [3.736, 7.984, 8.983], [7.366, 4.766, 18.9], [10.263, 10.237, 9.693], [4.227, 7.091, 6.576], [0.634, 2.072, 6.756], [2.06, 8.692, 7.057], [2.486, 4.884, 19.844], [5.622, 4.672, 12.454], [3.686, 5.602, 10.122], [7.648, 6.237, 12.511], [7.16, -0.069, 12.699], [9.563, 4.727, 11.115], [10.15, 5.696, 7.188], [9.077, 7.012, 12.573], [1.544, 3.213, 7.493], [5.978, 0.838, 9.334], [6.539, 0.26, 5.57], [0.088, 8.867, 8.89], [5.784, 6.479, 8.553], [7.687, 3.846, 7.701], [4.573, 2.698, 7.813], [3.211, 8.564, 12.837], [4.671, 6.808, 9.67], [0.469, 8.68, 7.308], [9.09, 5.178, 6.063], [5.668, 6.945, 10.976], [5.279, 3.87, 8.728], [1.93, 9.52, 12.877], [10.352, 9.984, 6.532], [2.324, 2.295, 11.559], [8.651, 9.979, 12.337], [9.738, 0.863, 8.662], [9.658, 3.413, 11.972], [5.798, 6.813, 6.946], [10.109, 5.932, 10.196], [4.536, 1.378, 8.769], [9.944, 0.983, 7.062], [3.575, 8.362, 7.394], [3.644, 7.743, 14.229], [6.461, 5.6, 6.116], [2.514, 5.002, 12.539], [6.073, 9.755, 6.787], [4.529, 9.488, 12.625], [9.519, 5.755, 8.681], [6.605, 8.215, 6.635], [3.15, 3.108, 7.153], [6.627, 10.364, 8.203], [1.504, 2.949, 9.081], [10.481, 7.232, 6.791], [4.121, 0.927, 21.86], [7.206, 0.429, 18.163], [0.618, 7.648, 23.25], [0.616, 8.902, 21.667], [7.531, 5.949, 17.665], [5.867, 5.064, 22.149], [0.945, 1.481, 14.581], [0.621, 6.177, 21.862], [5.867, 3.689, 23.62], [7.615, 8.904, 21.667], [9.368, 5.065, 22.15], [4.12, 2.396, 23.251], [7.312, 3.504, 17.892], [0.564, 9.075, 19.536], [5.861, 3.255, 13.762], [2.369, 2.286, 16.865], [7.618, 6.18, 21.86], [10.25, 2.317, 10.964], [7.301, 2.38, 15.109], [0.621, 3.651, 21.67], [0.424, 5.01, 17.447], [9.423, -0.304, 20.095], [6.979, 0.589, 16.16], [9.689, 6.295, 18.256], [2.266, 5.726, 17.957], [2.37, 1.249, 23.677], [2.368, 3.69, 23.628], [9.695, 0.471, 13.112], [7.609, 9.462, 19.508], [9.363, 1.25, 23.677], [2.37, 6.5, 23.678], [7.483, 8.837, 16.548], [8.854, 8.548, 13.058], [9.362, 2.25, 14.472], [0.88, 7.147, 18.942], [5.868, 8.94, 23.625], [7.619, 0.932, 21.851], [4.118, 6.179, 21.858], [6.253, 7.969, 18.951], [9.366, -0.186, 22.15], [1.489, 0.659, 16.371], [5.867, 6.498, 23.676], [9.368, 6.5, 23.676], [4.124, 8.903, 21.665], [4.115, 3.652, 21.669], [2.368, -0.186, 22.15], [3.997, 2.117, 19.314], [4.436, 9.688, 17.74], [0.617, 0.927, 21.867], [4.178, 3.953, 19.564], [4.12, 7.648, 23.249], [5.275, 1.819, 16.692], [2.368, 8.941, 23.618], [7.618, 2.398, 23.246], [4.389, 9.03, 15.738], [5.726, -0.319, 20.09], [7.618, 3.656, 21.664], [5.873, 1.247, 23.674], [7.617, 7.649, 23.251], [9.367, 3.692, 23.621], [5.87, -0.188, 22.149], [2.435, 9.697, 19.901], [6.152, 4.675, 15.289], [9.525, 9.067, 16.506], [4.232, 8.652, 19.494], [2.923, 10.269, 15.539], [0.618, 2.4, 23.254], [5.201, 7.172, 16.282], [2.369, 5.062, 22.154], [9.363, 8.941, 23.622], [8.772, 5.106, 19.666], [9.093, 8.28, 18.574], [10.091, 6.307, 13.585], [3.494, 7.176, 18.525], [9.775, 7.06, 16.322], [0.186, 5.573, 15.31], [5.203, 0.907, 18.514], [6.019, 4.879, 19.823], [0.465, 10.006, 17.737], [9.193, 4.002, 15.572], [3.948, 4.409, 17.524], [5.771, 10.101, 15.006], [2.318, 5.817, 15.842], [2.256, 3.188, 13.228], [3.912, 2.939, 16.449], [0.738, 10.337, 13.751], [4.201, 5.828, 15.132], [5.215, 1.602, 12.869], [6.613, 7.447, 17.292], [7.495, 3.961, 16.179], [0.422, 9.435, 15.193], [8.993, 0.608, 15.836]]}, "run_times": ["melt and quench of 2 cells with the learned potential PET-MAD, 64 runs (164 atoms): 2,060 to 5,225 s each on 4 vCPUs (AMD EPYC, Intel Xeon).", "r²SCAN relaxation, 128 runs (164 atoms): 98 to 963 s each on 16 vCPUs (AMD EPYC, Intel Xeon).", "HSE06 single point, 4 runs (164 atoms): 377 to 1,376 s each on 16 vCPUs (AMD EPYC, Intel Xeon)."]}